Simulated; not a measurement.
{"subject": "CdTe with N on 6.25% of the Te sites (9.0×10²⁰ cm⁻³)", "series": ["Dopants on 6.25% of the Te sites of CdTe (9.0×10²⁰ cm⁻³)", "N on Te in CdTe"], "host": {"name": "CdTe", "space_group": "F-43m", "conventional_vectors_ang": {"a": [6.517, 0.0, 0.0], "b": [0.0, 6.517, 0.0], "c": [0.0, 0.0, 6.517]}, "about": "Its lattice was relaxed beforehand in our DFT code, with r²SCAN+rVV10.", "conduction_edge_at": "Γ", "valence_edge_at": "Γ"}, "cell": {"about": "One neutral dopant in a periodic cell with the undoped lattice, so the dopants form an ordered array, all of them substitutional, with no pairs, clusters or compensating defects. It doesn't show whether so much can be dissolved, or how much of it would be active in a real sample. In particular, one neutral dopant can't form a negative DX centre by taking another's electron.", "formula": "Cd16Te15N", "nearest_dopants_apart_ang": 11.3, "vectors_ang": [[-6.517, 6.517, 6.517], [6.517, -6.517, 6.517], [6.517, 6.517, -6.517]]}, "structure": {"method": "r²SCAN in VASP 6.6.1 (our patched build), on a k-mesh of 3×3×3, through Γ, with our own optimiser. PBEsol first relaxed 6 starts with no symmetry in a cell of 64 atoms: the dopant on its site, with its neighbours moved out or in, with a bond broken in either of two ways, and shaken. r²SCAN then relaxed the lowest few there, each with the symmetry that it nearly had, and the best once more with no symmetry and a bond stretched. The lowest, and up to three others that might be lower at this concentration, were then relaxed in this cell. A form with less symmetry is taken only if it's lower by about 0.03 eV. In r²SCAN, a dopant whose valence differs from the replaced atom's began with a moment, and unless one is given lost it, or was lower without it. A hybrid's own relaxation, which wasn't run, might trap a carrier that this leaves free.", "site": "Te site, beside 4 Cd", "point_group": "-43m", "keeps_the_site's_symmetry": true, "dopant's_move_ang": 0.0, "bonds_ang": ["Cd 2.195", "Cd 2.195", "Cd 2.195", "Cd 2.195"], "the_replaced_atom's_bonds_ang": ["Cd 2.822", "Cd 2.822", "Cd 2.822", "Cd 2.822"], "atoms_near_the_dopant_ang": ["N 0.000 0.000 0.000", "Cd -1.267 1.267 1.267", "Cd -1.267 -1.267 -1.267", "Cd 1.267 -1.267 1.267", "Cd 1.268 1.268 -1.267"]}, "lattice_strain": {"method": "r²SCAN in VASP 6.6.1 (our patched build): the doped cell's stress, less the undoped cell's and corrected for the plane waves' cutoff and the forces left on its atoms, over the host's stiffness. This is the strain that would free the cell, to first order, averaged over the dopant's orientations. It includes the free carriers' own effect. The bands below are at the undoped lattice, and the gap's further change is the undoped host's under this strain, in r²SCAN.", "known_error": "Against measured lattices, for 17 dopants in Si, Ge, diamond, GaAs, GaSb and two oxides, the median error in the strain over the dopants' density was 0.25 Å³, or 9%, with every sign right, which passed our check. In those oxides, Nb's in SrTiO₃ was 1% too large, and Sn's in In₂O₃ 37% too small. It has no layered host.", "mean_linear_strain_percent": -1.541, "linear_strain_over_the_dopants'_density_ang3": -17.06, "gap's_further_change_eV": 0.15}, "bands": {"method": "Each method is a self-consistent run in VASP 6.6.1 (our patched build) on the structure above, with a Gaussian smearing of 0.08 eV and no spin–orbit coupling. Our own script unfolds its orbitals by projecting them on the host's Bloch states. A doped cell's band edge is where most of the weight of the host's edge state has gone, so the dopant's own states may lie in the gap beyond it. Where the dopant splits degenerate states, an edge or valley is the mean of those that fold onto one k-point of the cell. Changes are from the same cell with no dopant, and an edge's own shift is against the mean potential at the cores of the host's atoms beyond the dopant's neighbours. A share on an atom is that of the weight within all the atoms' spheres. Carriers count as free where over half of their orbital (or 35%, if that gives a whole number of them) lies on the host's few states nearest the edge, or nearly all on its nearest dozen, and the edge itself holds some. Two filled orbitals that share one such state evenly count as one. The plane waves reach 430 eV, with the PAW files Cd_GW, N_GW and Te_GW. The undoped host's Fermi surface for that many carriers comes from fine k-meshes of its primitive cell, in the same method, at 0 K, and gives the rigid bands' values. The unfolded band's shift and slope at 4 pairs of k-points then give the values with the dopant, and those with the same carriers in a uniform background in its place. Those points lie away from the array's Bragg planes, on HSE06's surface for the nearest of 0.5, 1, 2 or 3 carriers in the cell. An ordered array also slows an orbital just by mixing in the host's states that it folds nearby, as a random alloy wouldn't. So the slope is divided by that which the same mixture of up to 14 of the nearest would have in the rigid bands. The Fermi level and the edges keep the array's repulsion between those states, except among nearly level ones, whose mean is taken. The optical mass is ne²/ε₀ωp², with ωp unscreened, so a measured plasma edge lies lower by about √ε∞. It has no enhancement by phonons. None of these functionals has the carriers' dynamical screening, which narrows a real doped crystal's gap, and only the hybrid has part of their exchange. The absorption edge is the lowest vertical transition that the carriers don't block, whether or not it's allowed, with no excitons or band tails. The band that holds no carriers is taken to shift as its edge does. The array folds host states near the valence edge onto each other, and the dopant's self-consistent potential mixes them. The scattering potential is the root-mean-square matrix element between those that first become nearly level, about 0.19 eV from the edge and 0.68 Å⁻¹ apart, times the cell's volume. Where a second band is nearly level at the same wavevector, the mean includes the element with it too, which may be zero by symmetry. In the Born approximation the rate of scattering between them goes as its square. It isn't a mobility, and says nothing of scattering between other states. It's left out where the dopant mixes them strongly with further levels.", "known_error": "The masses missed our check against measured plasma energies: for 10 pairs of host and dopant, HSE06's median error was 32%, and the meta-GGAs' 19 to 34%. In HSE06, Mo in In₂O₃ got no mass, and counts as a miss. P in Ge was within 1%, Sn in In₂O₃ about 10% too light, C in GaAs 45% too heavy, and Nb in SrTiO₃ 65% too light. Two labs' masses for Al in ZnO themselves differ by a factor of 1.8. The rise of the absorption edge, or of the Fermi level over the valence edge, missed our check: for 10 donors in oxides and GaN, HSE06's was always above the measured one, by a median of 0.24 eV, or 82%, and the meta-GGAs' by 0.23 to 0.29 eV. It had the right order in 39 of the 41 pairs of one lab's samples that differ by over 0.05 eV. The gap's narrowing by carriers missed our check: for Si in β-Ga₂O₃ and Zn in GaAs, HSE06 gave only about 12% of that inferred from measurements, and the meta-GGAs about 5%. In our tests on F in ZnO and Al in Si, a cutoff of 620 eV with finer grids moved the meta-GGAs' change of gap, Fermi level and mass by at most 1%. For Al in 54 atoms of Si, a finer k-mesh moved HSE06's by 3%, 1% and under 1%. The array's shape matters. For 147 dopants in two shapes of cell, scaled to one concentration, r²SCAN's change of gap differed by a median of 0.012 eV (28% of it), and for one in ten by over 0.04 eV, or more than its own size. Between two shapes of cell, for 120 donors and acceptors in r²SCAN, the dopant's effect on the Fermi level differed by a median of 0.006 eV (2% of its depth), and for one in ten by over 0.04 eV (9%). Its effect on the mass differed by under 4% of the mass for nine in ten. ", "HSE06, a screened hybrid": {"k_mesh": "2×2×2, shifted off Γ", "spin": "It was run without spin.", "outcome": "Each dopant gives 1 free hole to the host's valence band, or 9.0×10²⁰ cm⁻³.", "undoped_gap_eV": 1.545, "gap_change_eV": -0.355, "conduction_edge": {"shift_eV": -0.334, "weight_kept_percent": 88, "on_the_dopant_percent": 4.2, "split_between": [{"shift_eV": -0.334, "weight_percent": 88}, {"shift_eV": 1.73, "weight_percent": 9}]}, "valence_edge": {"shift_eV": 0.022, "weight_kept_percent": 92, "on_the_dopant_percent": 3.5}, "free_holes": {"with_the_dopant": {"fermi_level_below_the_valence_edge_eV": 0.182, "fermi_level_below_the_conduction_edge_eV": 1.372, "absorption_edge's_rise_eV": -0.003, "optical_mass_in_electron_masses": 0.661, "unscreened_plasma_energy_eV": 1.37}, "undoped_in_a_uniform_background": {"gap_change_eV": 0.003, "fermi_level_below_the_valence_edge_eV": 0.209, "absorption_edge's_rise_eV": 0.382, "optical_mass_in_electron_masses": 0.61, "unscreened_plasma_energy_eV": 1.43}, "undoped_with_rigid_bands": {"fermi_level_below_the_valence_edge_eV": 0.206, "absorption_edge's_rise_eV": 0.376, "optical_mass_in_electron_masses": 0.609, "unscreened_plasma_energy_eV": 1.43, "states_at_the_fermi_level_per_eV_cm3": 6.9e+21}}, "band_at_the_fermi_surface": {"slope_over_the_undoped_band's": 0.92, "at_each_pair_of_k_points": [0.93, 0.92, 0.92, 0.92], "with_only_the_seven_nearest_put_down_to_the_array": 0.92, "with_the_array's_own_slowing": 0.9, "weight_kept_percent": 89, "on_the_dopant_percent": 2.4, "mostly_in_its_shell": "p", "on_the_replaced_atom_when_undoped_percent": 5.3}, "scattering_potential_for_holes_eV_ang3": 46.0}, "r²SCAN, a meta-GGA": {"k_mesh": "6×6×6, shifted off Γ", "spin": "It was run without spin.", "outcome": "Each dopant gives 1 free hole to the host's valence band, or 9.0×10²⁰ cm⁻³.", "undoped_gap_eV": 1.211, "gap_change_eV": -0.354, "conduction_edge": {"shift_eV": -0.358, "weight_kept_percent": 85, "on_the_dopant_percent": 4.4, "split_between": [{"shift_eV": -0.358, "weight_percent": 85}, {"shift_eV": 1.594, "weight_percent": 11}]}, "valence_edge": {"shift_eV": -0.005, "weight_kept_percent": 91, "on_the_dopant_percent": 4.2}, "free_holes": {"with_the_dopant": {"fermi_level_below_the_valence_edge_eV": 0.173, "fermi_level_below_the_conduction_edge_eV": 1.03, "optical_mass_in_electron_masses": 0.694, "unscreened_plasma_energy_eV": 1.34}, "undoped_in_a_uniform_background": {"gap_change_eV": 0.028, "fermi_level_below_the_valence_edge_eV": 0.196, "absorption_edge's_rise_eV": 0.39, "optical_mass_in_electron_masses": 0.636, "unscreened_plasma_energy_eV": 1.4}, "undoped_with_rigid_bands": {"fermi_level_below_the_valence_edge_eV": 0.198, "absorption_edge's_rise_eV": 0.364, "optical_mass_in_electron_masses": 0.63, "unscreened_plasma_energy_eV": 1.41, "states_at_the_fermi_level_per_eV_cm3": 7.1e+21}, "rigid_bands'_change_with_spin_orbit_coupling": {"fermi_level's_depth_eV": 0.146, "optical_mass_percent": 16}}, "band_at_the_fermi_surface": {"slope_over_the_undoped_band's": 0.91, "at_each_pair_of_k_points": [0.91, 0.91, 0.91, 0.91], "with_only_the_seven_nearest_put_down_to_the_array": 0.9, "with_the_array's_own_slowing": 0.89, "weight_kept_percent": 90, "on_the_dopant_percent": 3.1, "mostly_in_its_shell": "p", "on_the_replaced_atom_when_undoped_percent": 5.2}, "scattering_potential_for_holes_eV_ang3": 33.0}, "TASK, a meta-GGA made for band gaps": {"k_mesh": "6×6×6, shifted off Γ", "spin": "It was run without spin.", "outcome": "Each dopant gives 1 free hole to the host's valence band, or 9.0×10²⁰ cm⁻³.", "undoped_gap_eV": 1.994, "gap_change_eV": -0.399, "conduction_edge": {"shift_eV": -0.4, "weight_kept_percent": 84, "on_the_dopant_percent": 4.7, "split_between": [{"shift_eV": -0.4, "weight_percent": 83}, {"shift_eV": 1.534, "weight_percent": 13}]}, "valence_edge": {"shift_eV": 0.0, "weight_kept_percent": 91, "on_the_dopant_percent": 4.6}, "free_holes": {"with_the_dopant": {"fermi_level_below_the_valence_edge_eV": 0.176, "fermi_level_below_the_conduction_edge_eV": 1.77, "optical_mass_in_electron_masses": 0.699, "unscreened_plasma_energy_eV": 1.33}, "undoped_in_a_uniform_background": {"gap_change_eV": 0.033, "fermi_level_below_the_valence_edge_eV": 0.198, "absorption_edge's_rise_eV": 0.385, "optical_mass_in_electron_masses": 0.64, "unscreened_plasma_energy_eV": 1.4}, "undoped_with_rigid_bands": {"fermi_level_below_the_valence_edge_eV": 0.199, "absorption_edge's_rise_eV": 0.353, "optical_mass_in_electron_masses": 0.634, "unscreened_plasma_energy_eV": 1.4, "states_at_the_fermi_level_per_eV_cm3": 7.1e+21}}, "band_at_the_fermi_surface": {"slope_over_the_undoped_band's": 0.91, "at_each_pair_of_k_points": [0.91, 0.9, 0.91, 0.91], "with_only_the_seven_nearest_put_down_to_the_array": 0.9, "with_the_array's_own_slowing": 0.89, "weight_kept_percent": 91, "on_the_dopant_percent": 3.7, "mostly_in_its_shell": "p", "on_the_replaced_atom_when_undoped_percent": 5.2}, "scattering_potential_for_holes_eV_ang3": 25.0}, "LAK, a meta-GGA made for gaps and bonding": {"k_mesh": "6×6×6, shifted off Γ", "spin": "It was run without spin.", "outcome": "Each dopant gives 1 free hole to the host's valence band, or 9.0×10²⁰ cm⁻³.", "undoped_gap_eV": 1.412, "gap_change_eV": -0.384, "conduction_edge": {"shift_eV": -0.38, "weight_kept_percent": 84, "on_the_dopant_percent": 4.3, "split_between": [{"shift_eV": -0.38, "weight_percent": 84}, {"shift_eV": 1.483, "weight_percent": 11}]}, "valence_edge": {"shift_eV": 0.005, "weight_kept_percent": 91, "on_the_dopant_percent": 4.5}, "free_holes": {"with_the_dopant": {"fermi_level_below_the_valence_edge_eV": 0.172, "fermi_level_below_the_conduction_edge_eV": 1.2, "optical_mass_in_electron_masses": 0.701, "unscreened_plasma_energy_eV": 1.33}, "undoped_in_a_uniform_background": {"gap_change_eV": 0.014, "fermi_level_below_the_valence_edge_eV": 0.195, "absorption_edge's_rise_eV": 0.373, "optical_mass_in_electron_masses": 0.642, "unscreened_plasma_energy_eV": 1.39}, "undoped_with_rigid_bands": {"fermi_level_below_the_valence_edge_eV": 0.197, "absorption_edge's_rise_eV": 0.36, "optical_mass_in_electron_masses": 0.636, "unscreened_plasma_energy_eV": 1.4, "states_at_the_fermi_level_per_eV_cm3": 7.2e+21}}, "band_at_the_fermi_surface": {"slope_over_the_undoped_band's": 0.91, "at_each_pair_of_k_points": [0.91, 0.91, 0.91, 0.91], "with_only_the_seven_nearest_put_down_to_the_array": 0.9, "with_the_array's_own_slowing": 0.89, "weight_kept_percent": 90, "on_the_dopant_percent": 3.5, "mostly_in_its_shell": "p", "on_the_replaced_atom_when_undoped_percent": 5.2}, "scattering_potential_for_holes_eV_ang3": 31.0}}, "run_times": ["PBEsol relaxation of a doped cell in VASP, 6 runs (64 atoms): 506 to 1,338 s each on 16 vCPUs (AMD EPYC, Intel Xeon).", "r²SCAN relaxation of a doped cell in VASP, 2 runs (64 atoms): 980 to 3,090 s each on 32 vCPUs (AMD EPYC).", "r²SCAN relaxation of a doped cell in VASP (32 atoms): 477 s on 16 vCPUs (AMD EPYC).", "r²SCAN bands of the doped cell in VASP (32 atoms): 663 s on 32 vCPUs (AMD EPYC).", "r²SCAN stress of the doped cell in VASP (32 atoms): 1,743 s on 16 vCPUs (AMD EPYC).", "r²SCAN stress of the undoped cell in VASP (32 atoms): 1,680 s on 16 vCPUs (AMD EPYC).", "r²SCAN bands of the undoped cell in VASP (32 atoms): 621 s on 32 vCPUs (AMD EPYC).", "r²SCAN bands of the undoped cell with carriers in a uniform background in VASP (32 atoms): 386 s on 32 vCPUs (AMD EPYC).", "TASK bands of the doped cell in VASP (32 atoms): 390 s on 32 vCPUs (AMD EPYC).", "TASK bands of the undoped cell in VASP (32 atoms): 658 s on 32 vCPUs (Intel Xeon).", "TASK bands of the undoped cell with carriers in a uniform background in VASP (32 atoms): 483 s on 32 vCPUs (Intel Xeon).", "LAK bands of the doped cell in VASP (32 atoms): 626 s on 32 vCPUs (AMD EPYC).", "LAK bands of the undoped cell in VASP (32 atoms): 987 s on 32 vCPUs (AMD EPYC).", "LAK bands of the undoped cell with carriers in a uniform background in VASP (32 atoms): 795 s on 32 vCPUs (AMD EPYC).", "HSE06 bands of the doped cell in VASP (32 atoms): 2,129 s on 32 vCPUs (AMD EPYC).", "HSE06 bands of the undoped cell in VASP (32 atoms): 1,873 s on 32 vCPUs (Intel Xeon).", "HSE06 bands of the undoped cell with carriers in a uniform background in VASP (32 atoms): 2,007 s on 32 vCPUs (AMD EPYC)."]}